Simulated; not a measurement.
{"formula": "MgMoN2", "space_group": "P6_3/mmc", "property": "effective masses", "method": {"name": "r²SCAN without spin–orbit coupling or phonons, as the bare bands' conductivity masses, averaged over each edge's carriers at 300 K", "program": "The DFT code and BoltzTraP2 26.3.1", "known_error": "In our tests against HSE06 with spin–orbit coupling, r²SCAN's mean masses were 8% off for the electrons of 12 semiconductors and 13% off for the holes of nine, which were mostly too light."}, "notes": ["A carrier's mass is the harmonic mean over directions.", "The distance to the next band is the least at one k-point, among the states within 0.1 eV of the edge.", "Values are capped at 50 mₑ. A heavier mass is only rough, and the interpolation's noise can make it far too light."], "structure": {"cell": {"a": 2.909, "c": 10.527}, "sites": [["Mg", "2a", 0, 0, 0], ["Mo", "2c", "1/3", "2/3", 0.25], ["N", "4f", "1/3", "2/3", 0.6275]], "relaxed_in": "r²SCAN", "starting_structure": "a measured one from the Crystallography Open Database"}, "values": {"electron_mass_mₑ": 0.64, "electron_masses_by_direction_mₑ": {"in the ab plane": 0.43, "along c": "over 50"}, "electron_density_of_states_mass_mₑ": 3.6, "effective_density_of_conduction_states_at_300_K_per_cm3": 1.7e+20, "conduction_bottom_at": "K", "distance_to_the_next_conduction_band_eV": 0.0, "hole_mass_mₑ": 0.44, "hole_masses_by_direction_mₑ": {"in the ab plane": 0.34, "along c": 1.1}, "hole_density_of_states_mass_mₑ": 0.49, "effective_density_of_valence_states_at_300_K_per_cm3": 8.7e+18, "valence_top_at": "Γ", "distance_to_the_next_valence_band_eV": 0.7}, "ground_state": {"method": "r²SCAN", "program": "dft", "energy_above_hull_meV_per_atom": 0, "magnetic_order": "none"}, "notes_on_the_results": {"notes": ["Electrons, whose edge lies at K: 0.43 mₑ in the ab plane and over 1100 along c, with a harmonic mean of 0.64. Their density-of-states mass, with all bands and valleys, is 3.58 mₑ. Two bands meet at the edge.", "The remaining notes are on the crystal's structure and ground state.", "At its size, the gap in r²SCAN is typically 20 to 40% too narrow, by our tests, and can be under half the real one."]}, "run_times": {"this_property": ["r²SCAN single point with band energies, 6 runs (8 atoms, 363 k-points): from 2 s (bands at 15 k-points) to 7 s (bands at 320 k-points) on 4 vCPUs (AMD EPYC), summing to 26 s.", "BoltzTraP2, band interpolation and Boltzmann transport (8 atoms, 4 bands, 373 irreducible k-points): 44 s on 4 vCPUs (AMD EPYC).", "Together these used 4.7 vCPU-minutes."]}}